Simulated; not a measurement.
{"formula": "Sc2ZrFe9", "space_group": "R-3m", "property": "magnetic ground state among collinear orders", "method": {"name": "r²SCAN", "program": "dft", "known_error": "On metals of V to Ni other than oxides and halides in our tests, it told rightly whether a magnet has a net moment or is an antiferromagnet in 82 of 96, made strong magnets' net moments 14% too large on average, and gave moments to 13 of 22 that have no magnetic order. Its competing phases and elements may have used any of our builds. Put on one zero, their energies agreed within 0.13 meV per atom in nine of ten, but about one magnetic run in fifty ended in another state."}, "notes": ["The moments are spins alone, and a site's is that within a sphere whose radius is about 0.4 of its atom's shortest bond.", "A label such as Fe1 counts that element's sites, in the structure's order.", "Moments that are too large can reverse the polarisation's sign, as they do in iron.", "r²SCAN puts the magnetic metals Cr, Fe and Co too low in energy beside many of their compounds, so one that has been made can seem unstable, most of all where that element is among its competing phases.", "In our tests r²SCAN made most magnetic metals' net moments too large, a few by over half. A weak moment can be several times too large, and even a large one may not be real."], "caution": "Some of these results are doubtful; see the notes after them.", "values": {"magnetic_order": "ferrimagnetic", "kind_of_order_is_decided_in_this_method": true, "net_moment_μB_per_formula_unit": 18.23, "magnetisation_T": 1.25, "site_moments_μB": {"Sc": -0.65, "Zr": -0.71, "Fe1": 2.43, "Fe2": 2.61, "Fe3": 2.56}, "spin_polarisation_at_fermi_level_percent": -35, "list_of_orders": [{"order": "parallel spins on Fe1, Fe2 and Fe3 with Sc and Zr opposed", "energy_meV_per_magnetic_atom": 0}, {"order": "spins opposed in none of the Fe2–Fe3 pairs at 2.44 Å, none at 2.46 Å and half of the Fe1–Fe3 pairs at 2.47 Å", "energy_meV_per_magnetic_atom": 84}, {"order": "spins opposed in none of the Fe2–Fe3 pairs at 2.44 Å, all at 2.46 Å and none of the Fe1–Fe3 pairs at 2.47 Å", "energy_meV_per_magnetic_atom": 123}, {"order": "spins opposed in all of the Fe2–Fe3 pairs at 2.44 Å, none at 2.46 Å and none of the Fe1–Fe3 pairs at 2.47 Å", "energy_meV_per_magnetic_atom": 136}]}, "structure": {"cell": {"a": 4.96, "c": 23.985}, "sites": [["Sc", "6c", 0, 0, 0.1433], ["Zr", "3a", 0, 0, 0], ["Fe", "3b", 0, 0, 0.5], ["Fe", "6c", 0, 0, 0.3329], ["Fe", "18h", 0.1663, 0.8337, 0.2504]], "relaxed_in": "r²SCAN", "starting_structure": "a calculated one from the Alexandria database"}, "ground_state": {"method": "r²SCAN", "program": "dft", "energy_above_hull_meV_per_atom": 46}, "notes_on_the_results": {"notes": ["By their coarse meshes of k-points, the list's energies can be several meV off.", "The polarisation is averaged over about 0.1 eV, and is negative since it favours the minority spin.", "This is the lowest state found from 16 collinear starts. The list's distances and energies, per Fe, are from rougher runs with fewer k-points, on the structure relaxed from parallel spins. With the two compared states relaxed and with the full k-points, the best other state whose large spins aren't parallel lies 77 meV per Fe higher. The list leaves out further states, from +145 up."]}}